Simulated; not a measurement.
{"formula": "Hf6Co5Ru", "space_group": "Immm", "property": "relaxed structure and formation energy", "method": {"name": "r²SCAN", "program": "dft", "known_error": "On magnetic metals in our tests, it missed measured formation enthalpies by 0.08 eV per atom and volumes by 2% on average. Its competing phases and elements may have used any of our builds. Put on one zero, their energies agreed within 0.13 meV per atom in nine of ten, but about one magnetic run in fifty ended in another state."}, "notes": ["A learned potential took the relaxation's first steps, and DFT finished it. No distortion of lower symmetry was looked for, except any that an order of spins or orbitals brings, so the crystal may be unstable against one.", "The values with spin–orbit coupling rest on a further run, with no atom moved and the spins started along c. All the others leave it out.", "The hull is built from a list of measured and predicted phases of these elements, in the same method. Most of those were relaxed by a learned potential and then loosely by DFT, which in a few left the potential's cell as it was.", "In our tests the cohesive energies of 22 transition metals missed by 0.4 eV per atom on average, and a compound carries its elements' errors in proportion.", "The states at the Fermi level are averaged over about 0.1 eV.", "A label such as Hf1 counts that element's sites, in the structure's order.", "The formation energy is relative to hcp Hf, ferromagnetic fcc Co (lower in r²SCAN than its usual form) and hcp Ru.", "Our list of phases has no other structure of this formula, so none was compared.", "r²SCAN puts the magnetic metals Cr, Fe and Co too low in energy beside many of their compounds, so one that has been made can seem unstable, most of all where that element is among its competing phases. In our tests, the formation energies of CoSb, Co₂P, Zr₂Co, HfCo₂, FeGe, FeSi and Cr₃Si lay about 0.1 to 0.2 eV per atom above measured ones, but those of Pt's alloys with Cr or Fe (CrPt₃, FePt, FePt₃ and Fe₃Pt) lay about as far below.", "r²SCAN can give a metal moments that are too large, or that the real one lacks, and can choose the wrong order."], "values": {"formation_energy_eV_per_atom": -0.473, "energy_above_hull_meV_per_atom": 15, "cohesive_energy_eV_per_atom": 6.15, "band_gap_eV": 0.0, "states_at_fermi_level_per_eV_per_atom": 0.43, "unenhanced_sommerfeld_coefficient_mJ_per_K2_per_mol_of_atoms": 1.0, "density_g_per_cm3": 12.59, "volume_Å3_per_atom": 16.11, "magnetic_order": "ferromagnetic", "kind_of_order_is_decided_in_this_method": true, "net_moment_μB_per_formula_unit": 5.05, "formation_energy_with_spin_orbit_eV_per_atom": -0.482, "band_gap_with_spin_orbit_eV": 0.0, "states_at_fermi_level_with_spin_orbit_per_eV_per_atom": 0.41, "dimensions_of_bonding": 3, "is_polar": false, "nearest_neighbours_Å": {"Hf–Co": 2.74, "Hf–Ru": 2.76}, "neighbours": {"Hf1": "6 Co (2 at 2.74, 2 at 2.75 and 2 at 2.76 Å), 2 Ru at 2.76 Å and 6 Hf (1 at 3.15, 4 at 3.19 and 1 at 3.21 Å)", "Hf2": "7 Co (3 at 2.75 and 4 at 2.76 Å), 1 Ru at 2.77 Å and 6 Hf (3 at 3.16 and 3 at 3.19 Å)", "Co1": "8 Hf (4 at 2.75 and 4 at 2.76 Å), 2 Ru at 3.18 Å and 4 Co at 3.18 Å", "Co2": "8 Hf (2 at 2.74, 4 at 2.75 and 2 at 2.76 Å) and 6 Co (4 at 3.18 and 2 at 3.19 Å)", "Co3": "8 Hf (2 at 2.75 and 6 at 2.76 Å), 4 Co (2 at 3.18 and 2 at 3.19 Å) and 2 Ru at 3.18 Å", "Ru": "8 Hf (4 at 2.76 and 4 at 2.77 Å) and 6 Co at 3.18 Å"}, "lowest_mixture_of_other_formulas": [{"formula": "HfCo", "space_group": "Pm-3m", "share_of_atoms": 0.833, "formation_energy_eV_per_atom": -0.412, "structure_is_from": "the Materials Project"}, {"formula": "HfRu", "space_group": "Pm-3m", "share_of_atoms": 0.167, "formation_energy_eV_per_atom": -0.864, "structure_is_from": "the Materials Project"}], "energy_above_that_mixture_meV_per_atom": 15}, "structure": {"cell": {"a": 4.501, "b": 6.355, "c": 13.52}, "sites": [["Hf", "4g", 0, 0.2475, 0], ["Hf", "8l", 0, 0.2511, 0.3323], ["Co", "2b", 0, 0.5, 0.5], ["Co", "4i", 0, 0, 0.1661], ["Co", "4j", 0.5, 0, 0.3338], ["Ru", "2c", 0.5, 0.5, 0]], "relaxed_in": "r²SCAN", "before_relaxation": {"source": "a calculated one from the Alexandria database", "space_group": "Immm", "cell": {"a": 4.483, "b": 6.361, "c": 13.449}, "sites": [["Hf", "4g", 0, 0.2465, 0], ["Hf", "8l", 0, 0.2516, 0.3315], ["Co", "2b", 0, 0.5, 0.5], ["Co", "4i", 0, 0, 0.1668], ["Co", "4j", 0.5, 0, 0.334], ["Ru", "2c", 0.5, 0.5, 0]]}}, "run_times": {"relaxation_and_ground_state": ["The learned potential PET-OMat, first guess at the structure, which DFT may not use (12 atoms): 8 s on 4 vCPUs (Intel Xeon).", "r²SCAN single point, 8 runs (12 atoms): from 23 s (48 k-points, spin-polarised) to 95 s (200 k-points, spin-polarised, light settings) on 4 vCPUs (Intel Xeon), summing to 6.7 min.", "r²SCAN single point, 25 runs (spin-polarised): from 11 s (12 atoms, 240 k-points, light settings) to 6.5 min (48 atoms, 120 k-points) on 16 vCPUs, summing to 29 min.", "r²SCAN relaxation, 8 runs (spin-polarised): from 28 s (12 atoms, 192 k-points, 5 steps) to 6.8 min (48 atoms, 60 k-points, 6 steps) on 16 vCPUs (Intel Xeon), summing to 18 min.", "r²SCAN single point with band energies (12 atoms, 480 k-points, bands at 220 k-points, spin-polarised): 1.7 min on 16 vCPUs (Intel Xeon).", "r²SCAN single point with density of states (12 atoms, 135 k-points, 1,080-point k-mesh for the density of states, spin-polarised): 36 s on 16 vCPUs (Intel Xeon).", "r²SCAN+SOC single point with density of states (12 atoms, 135 k-points, 1,080-point k-mesh for the density of states): 3.1 min on 16 vCPUs (Intel Xeon).", "Together these used 14 vCPU-hours."]}}